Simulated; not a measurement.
{"formula": "TiTaGaN", "space_group": "P-6m2", "property": "Bader charges", "method": {"name": "r²SCAN, with Bader's analysis of the density", "program": "our DFT code", "known_error": "In our tests on over 100 crystals, our DFT code's and VASP's mean charges of an element differed by 0.01 e in the median, and by about 0.3 e at most, in perchlorates, where our DFT code's match a calculation with all the electrons."}, "notes": ["Sites are numbered by element in the order of the structure's list, and are given only where an element's atoms differ by 0.05 e or more.", "A Bader charge is not an oxidation state: in a salt it's usually smaller, and in an alloy it also counts how the atoms share the space.", "Our own script averages the atoms' charges, and gives any maximum of the density on a bond between two like atoms of a non-metal or metalloid to those atoms.", "Electrons between the atoms, as in an electride, count as an atom's unless the density has a maximum there.", "The values leave out spin–orbit coupling."], "values": {"mean_charges_e": {"Ti": 1.44, "Ta": 1.17, "Ga": -0.77, "N": -1.84}, "charges_of_unlike_sites_e": {"Ga1": -0.54, "Ga2": -1.0}, "mean_basin_volumes_Å3": {"Ti": 9.7, "Ta": 14.1, "Ga": 18.8, "N": 10.5}}, "structure": {"cell": {"a": 3.005, "c": 13.599}, "sites": [["Ti", "2g", 0, 0, 0.3419], ["Ta", "2h", "1/3", "2/3", 0.1615], ["Ga", "1a", 0, 0, 0], ["Ga", "1d", "1/3", "2/3", 0.5], ["N", "2i", "2/3", "1/3", 0.2588]], "relaxed_in": "r²SCAN", "starting_structure": "a calculated one from the Open Quantum Materials Database"}, "ground_state": {"method": "r²SCAN", "program": "our DFT code", "energy_above_hull_meV_per_atom": 106, "magnetic_order": "none"}, "run_times": {"this_property": ["Our DFT code, r²SCAN single point with Bader charges (8 atoms, 1,024 k-points): 29 s on 4 vCPUs (AMD EPYC)."]}}